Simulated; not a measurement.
{"formula": "Y5Se2S5", "space_group": "C2/m", "property": "electric field gradients and quadrupole couplings", "method": {"name": "r²SCAN", "program": "dft", "known_error": "In our tests on 74 crystals, 83 quadrupole couplings of various elements lay typically 10% from the measured ones, and within 25% four times in five, though small ones can be far off."}, "notes": ["The gradients are for atoms at rest. Vzz is the tensor's principal value of largest size. A coupling is the size of eQVzz/h, for the isotope's tabulated quadrupole moment Q (Stone, IAEA, INDC(NDS)-0833, 2021). A site's number counts its element's sites in the structure's order."], "caution": "Some of these results are doubtful; see the notes after them.", "structure": {"cell": {"a": 12.983, "b": 3.827, "c": 11.845, "beta": 103.72}, "sites": [["Y", "2a", 0, 0, 0], ["Y", "4i", 0.1142, 0, 0.4287], ["Y", "4i", 0.2908, 0, 0.1846], ["Se", "4i", 0.0418, 0, 0.7814], ["S", "2d", 0, 0.5, 0.5], ["S", "4i", 0.2618, 0, 0.6462], ["S", "4i", 0.3427, 0, 0.9491]], "relaxed_in": "r²SCAN", "starting_structure": "a calculated one from the Alexandria database"}, "values": {"sites": {"Y1": {"Vzz_1e21_V_per_m2": -3.22, "asymmetry": 0.1}, "Y2": {"Vzz_1e21_V_per_m2": 2.61, "asymmetry": 0.15}, "Y3": {"Vzz_1e21_V_per_m2": 6.17, "asymmetry": 0.65}, "Se": {"Vzz_1e21_V_per_m2": 5.73, "asymmetry": 0.51}, "S1": {"Vzz_1e21_V_per_m2": -1.89, "asymmetry": 0.23, "Vzz_axis": "at 79° to its shortest bond (to Y)", "isotope": "33S", "quadrupole_coupling_size_MHz": 3.18, "highest_NQR_line_MHz": 1.6}, "S2": {"Vzz_1e21_V_per_m2": -2.62, "asymmetry": 0.21, "Vzz_axis": "at 61° to its shortest bond (to Y)", "isotope": "33S", "quadrupole_coupling_size_MHz": 4.4, "highest_NQR_line_MHz": 2.21}, "S3": {"Vzz_1e21_V_per_m2": -1.5, "asymmetry": 0.05, "Vzz_axis": "towards a neighbouring Y", "isotope": "33S", "quadrupole_coupling_size_MHz": 2.52, "highest_NQR_line_MHz": 1.26}}}, "ground_state": {"method": "r²SCAN", "program": "dft", "energy_above_hull_meV_per_atom": 24, "magnetic_order": "none"}, "notes_on_the_results": {"notes": ["By Löwdin's projections, S1's p orbital along the axis of Vzz holds 1.65 electrons, and the two across it 1.57 each on average; S2's p orbital along the axis of Vzz holds 1.65 electrons, and the two across it 1.60 each on average; S3's p orbital along the axis of Vzz holds 1.64 electrons, and the two across it 1.59 each on average. These counts move charge from anions to cations, so they compare only between sites with like neighbours, and to about 0.03 electron. In our tests an imbalance of under 0.2 electron followed the gradient poorly.", "At Y1, Y2, Y3 and Se, a coarser mesh of k-points may change the gradient by up to a quarter, or by 0.04 × 10²¹ V/m² where it is small."]}, "run_times": {"this_property": ["r²SCAN single point with electric field gradients, 2 runs (12 atoms): 11 s (400 k-points) and 19 s (750 k-points) on 16 vCPUs (AMD EPYC).", "r²SCAN single point (12 atoms, 400 k-points): 18 s on 16 vCPUs (AMD EPYC).", "Together these used 13 vCPU-minutes."]}}